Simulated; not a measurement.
{"formula": "Ca2AuSn", "space_group": "Amm2", "property": "electric field gradients and quadrupole couplings", "method": {"name": "r²SCAN", "program": "dft", "known_error": "These runs use's own PAW data, which differ from the ground state's."}, "notes": ["The gradients are for atoms at rest. Vzz is the tensor's principal value of largest size. A coupling is the size of eQVzz/h, for the isotope's tabulated quadrupole moment Q (Stone, IAEA, INDC(NDS)-0833, 2021). A site's number counts its element's sites in the structure's order.", "Spin–orbit coupling is left out, which can move the gradients at and beside Au and Sn. In our tests it moved some heavy elements' by next to nothing, and Bi's in Bi₂Se₃ by over half."], "caution": "Some of these results are doubtful; see the notes after them.", "values": {"sites": {"Ca1": {"Vzz_1e21_V_per_m2": 0.13, "asymmetry": 0.36, "isotope": "43Ca", "quadrupole_coupling_size_MHz": 0.128, "highest_NQR_line_MHz": 0.027}, "Ca2": {"Vzz_1e21_V_per_m2": -0.72, "asymmetry": 0.21, "isotope": "43Ca", "quadrupole_coupling_size_MHz": 0.715, "highest_NQR_line_MHz": 0.153}, "Au": {"Vzz_1e21_V_per_m2": 38.1, "asymmetry": 0.0, "Vzz_axis": "along b", "isotope": "197Au", "quadrupole_coupling_size_MHz": 503, "highest_NQR_line_MHz": 252}, "Sn": {"Vzz_1e21_V_per_m2": 20.3, "asymmetry": 0.32}}}, "structure": {"cell": {"a": 4.806, "b": 3.844, "c": 11.728}, "sites": [["Ca", "2a", 0, 0, 0], ["Ca", "2b", 0.5, 0, 0.2935], ["Au", "2a", 0, 0, 0.727], ["Sn", "2b", 0.5, 0, 0.5721]], "relaxed_in": "r²SCAN", "starting_structure": "a calculated one from the Open Quantum Materials Database"}, "ground_state": {"method": "r²SCAN", "program": "dft", "energy_above_hull_meV_per_atom": 59, "magnetic_order": "none"}, "notes_on_the_results": {"notes": ["By Löwdin's projections in the DFT code, Au's d orbitals hold 9.70 electrons, and dxy + dx²−y² − (dxz + dyz)/2 − dz² is −0.04, with z along the axis of Vzz. These counts move charge from anions to cations, so they compare only between sites with like neighbours, and to about 0.03 electron. A positive imbalance makes Vzz more positive, but uneven p orbitals, which aren't counted, often outweigh it.", "The gradient at Au is less sure than the known error says. Those of linear gold(I) were 11 to 38% too small, and those of square-planar gold(III) up to 1.9 mm/s off, most of all where the measured one is near zero.", "At Ca1, Ca2 and Sn, a coarser mesh of k-points may change the gradient by up to a quarter, or by 0.04 × 10²¹ V/m² where it is small.", "The remaining notes are on the crystal's structure and ground state.", "Another structure of this formula, one from Alexandria in space group P4/mmm, lies 23 meV per atom below the crystal."]}, "run_times": {"this_property": ["r²SCAN single point with electric field gradients (4 atoms, 9,408 k-points): 3.2 min on 4 vCPUs (Intel Xeon).", "r²SCAN single point with electric field gradients on a coarser k-mesh as a check (4 atoms, 3,600 k-points): 2.5 min on 4 vCPUs (Intel Xeon).", "r²SCAN single point (4 atoms, 1,920 k-points): 83 s on 4 vCPUs (Intel Xeon).", "Together these used 28 vCPU-minutes."]}}